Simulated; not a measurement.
{"formula": "LaGa3(BO3)4", "space_group": "R32", "property": "lattice thermal conductivity", "of": {"temperature_K": 600}, "method": {"name": "the phonons' Boltzmann equation with three-phonon, four-phonon and isotope scattering, and wave-like tunnelling between branches, on forces from r²SCAN", "program": "The DFT code, phono3py 4.13 and FourPhonon 1.3, with our own scripts for the force constants", "known_error": "In our test of r²SCAN near 300 K on 44 crystals that are bonded in three dimensions, it lay typically 13% above single crystals' measured values and 50% above polycrystals', and one in ten was off by a factor of 2."}, "notes": ["The crystal is taken as perfectly ordered, and any mixing of its elements on one kind of site, as in a solid solution, would usually lower the conductivity, and greatly if their masses differ widely.", "The conductivity is a mean over directions, for the perfect lattice as it is at 0 K, whether or not that survives to this temperature.", "The force constants were fitted to the forces in 70 randomly displaced supercells, with Born charges found by perturbation theory with r²SCAN.", "The strongest bonds set the cubic forces' share, which says little of a loosely held atom.", "The carriers' medians are weighted by the heat that each mode carries, and that of the free path needn't be the product of the other two. These medians follow whichever modes still carry the heat, so more scattering can raise them.", "Branches are counted from the lowest at each wavevector.", "The phonons' mesh has 375 wavevectors, and a listed mode's share of the heat is that of all its equivalent wavevectors together. The modes nearest Γ also stand for the longer waves that the mesh misses, so their shares, and those of the lowest frequencies, depend on the mesh. The four-phonon rates are sampled at random, so the lifetime and share of a mode that is scattered mostly that way can be far off.", "Tunnelling between branches is in the conductivity, and is left out of the shares of the heat and of the medians.", "An element's sites are numbered in the order in which the structure lists them.", "Wavevectors q are in the reciprocal axes of the conventional cell.", "The remaining notes are on the crystal's structure and ground state.", "The gap in r²SCAN is typically 20 to 30% too narrow, by our tests."], "caution": "Some of these results are doubtful; see the notes after them.", "structure": {"cell": {"a": 9.532, "c": 7.557}, "sites": [["La", "3a", 0, 0, 0], ["Ga", "9d", 0.553, 0, 0], ["B", "3b", 0, 0, 0.5], ["B", "9e", 0.4433, 0, 0.5], ["O", "9e", 0.5891, 0, 0.5], ["O", "9e", 0.8544, 0, 0.5], ["O", "18f", 0.0289, 0.2179, 0.1903]], "relaxed_in": "r²SCAN", "starting_structure": "a calculated one from the Alexandria database"}, "values": {"conductivity_W_per_m_K": 2.7, "conductivity_by_axis_W_per_m_K": {"a": 2.8, "b": 2.8, "c": 2.6}, "isotopically_pure_conductivity_W_per_m_K": 2.8, "conductivity_in_100_nm_grains_W_per_m_K": 2.5, "conductivity_by_axis_within_one_100_nm_grain_W_per_m_K": {"a": 2.6, "b": 2.6, "c": 2.4}, "frequency_below_which_heat_is_carried_in_100_nm_grains_cm-1": {"50%": 94, "90%": 280}, "percent_of_heat_by_the_lowest_three_branches_in_100_nm_grains": 47, "lattice_thermal_diffusivity_mm2_per_s": 0.78, "isochoric_heat_capacity_MJ_per_m3_K": 3.53, "heat_carriers": {"median_free_path_nm": 5.2, "median_speed_km_per_s": 2.7, "median_lifetime_ps": 2.0, "percent_of_heat_capacity_that_carries_half_the_heat": 1.8}, "frequency_below_which_heat_is_carried_cm-1": {"50%": 84, "90%": 255}, "percent_of_heat_by_frequency_cm-1": {"0 to 50": 21, "50 to 100": 36, "100 to 150": 20, "150 to 200": 8, "200 to 250": 5, "250 to 300": 2, "300 to 350": 1, "350 to 400": 1, "400 to 450": 1, "over 450": 4}, "percent_of_heat_by_branch": {"1": 21, "2": 21, "3": 8, "4": 13, "5": 9, "6": 4, "7 to 60": 24}, "modes_that_carry_the_most_heat": [{"branch": 2, "at": "q = (1/5, 0, 0)", "equivalent_wavevectors": 6, "frequency_cm-1": 31, "speed_km_per_s": 3.8, "lifetime_ps": 11, "percent_of_heat": 4.6}, {"branch": 1, "at": "q = (1/5, 0, 0)", "equivalent_wavevectors": 6, "frequency_cm-1": 26, "speed_km_per_s": 3.2, "lifetime_ps": 12, "percent_of_heat": 3.6}, {"branch": 2, "at": "q = (1/5, 0, 1/5)", "equivalent_wavevectors": 6, "frequency_cm-1": 44, "speed_km_per_s": 3.3, "lifetime_ps": 12, "percent_of_heat": 3.6}, {"branch": 4, "at": "q = (1/5, 0, 0)", "equivalent_wavevectors": 6, "frequency_cm-1": 61, "speed_km_per_s": 5.8, "lifetime_ps": 3.6, "percent_of_heat": 3.4}, {"branch": 4, "at": "q = (0, 1/5, 1/5)", "equivalent_wavevectors": 6, "frequency_cm-1": 76, "speed_km_per_s": 5.1, "lifetime_ps": 3.6, "percent_of_heat": 2.5}, {"branch": 2, "at": "q = (0, 1/5, 1/5)", "equivalent_wavevectors": 6, "frequency_cm-1": 46, "speed_km_per_s": 3.6, "lifetime_ps": 5.7, "percent_of_heat": 2.0}, {"branch": 2, "at": "q = (0, 0, 1/5)", "equivalent_wavevectors": 2, "frequency_cm-1": 31, "speed_km_per_s": 3.4, "lifetime_ps": 13, "percent_of_heat": 1.8}, {"branch": 4, "at": "q = (1/5, 0, 1/5)", "equivalent_wavevectors": 6, "frequency_cm-1": 83, "speed_km_per_s": 4.7, "lifetime_ps": 2.2, "percent_of_heat": 1.4}], "heat_capacity_weighted_anharmonic_linewidth_percent_of_frequency": 3.8, "cubic_forces_at_classical_thermal_displacements_percent_of_harmonic": 18, "four_phonon_percent_of_heat_carrying_phonons_scattering": 24, "tunnelling_percent_of_conductivity": 28}, "ground_state": {"method": "r²SCAN", "program": "dft", "energy_above_hull_meV_per_atom": 12, "magnetic_order": "none"}, "notes_on_the_results": {"notes": ["The conductivity would be 30% higher without four-phonon scattering, and unchanged in the relaxation-time approximation.", "Our own correction for the longest sound waves, which phono3py's mesh samples poorly, gives 8% of the conductivity.", "The grains' walls are taken to scatter every phonon. The conductivity in grains includes 0.77 W/(m K) of tunnelling, which was calculated again with the walls' scattering added to the modes' widths. The values by axis within one grain include tunnelling.", "Tunnelling isn't calculated again for the mean values without four-phonon scattering and with one isotope of each element, but is held at 0.77 W/(m K).", "By the fitted force constants, the lowest optical mode at Γ is 24 cm⁻¹, with 46% of its kinetic energy on La, 37% on O (17% on O3 and 15% on O1) and 16% on Ga; and the lowest mode of the waves that double the cell, at q = (1/2, 0, 1/2), is 48 cm⁻¹, with 64% of its kinetic energy on La, 20% on O (14% on O3) and 14% on Ga. Under 40 cm⁻¹ the fit can be off by tens of cm⁻¹, and can hide a weak instability. A mode can be low because its atoms are heavy, so these shares needn't show which atom is held most loosely.", "In its harmonic spectrum, by frozen waves, a mode at Γ or on the zone's boundary is too soft, beside the calculation's noise, to be sure of its frequency or that it's real."]}, "run_times": {"this_property": ["Drawing of randomly displaced supercells: 2 s on 4 vCPUs (AMD EPYC).", "r²SCAN single point, 60 runs: from 7 s (60 atoms, 2×2×2 k-mesh) to 21 s (100 atoms, 9 k-points) on 16 vCPUs (AMD EPYC), summing to 11 min.", "r²SCAN single point, 14 runs: from 14 s (60 atoms, 4 k-points) to 32 s (80 atoms, 4 k-points) on 4 vCPUs (AMD EPYC), summing to 5.0 min.", "r²SCAN DFPT permittivity and Born charges with their ground state (20 atoms, 54 k-points, further k-points of its own for the field's response): 12 s on 16 vCPUs (AMD EPYC).", "phono3py and FourPhonon, phonon Boltzmann transport with three-phonon scattering and randomly sampled four-phonon processes, after a fit of force constants to given forces (20 atoms, 375 three-phonon q-points): 4.0 min on 16 vCPUs (AMD EPYC).", "Together these used 4.4 vCPU-hours."]}}